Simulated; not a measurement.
{"formula": "Ti8C3O3N", "space_group": "R-3m", "property": "plasma frequency and Fermi velocity", "method": {"name": "r²SCAN", "program": "The DFT code and BoltzTraP2 26.3.1", "known_error": "In our tests on 28 metals, its plasma frequencies missed the measured ones by 13% in the median and were mostly too high, most of all in the magnets Fe and FeSn, at 1.7 and 2.6 times the measured."}, "notes": ["BoltzTraP2 interpolated the bands from 344 irreducible k-points. The sums over the Fermi surface are at 300 K, without spin–orbit coupling. The plasma frequency is Drude's, unscreened. All electrons are taken to have one mean free path λ, which isn't calculated. Correlations that make electrons heavier are left out."], "structure": {"cell": {"a": 6.067, "c": 14.794}, "sites": [["Ti", "6c", 0, 0, 0.2415], ["Ti", "18h", 0.1656, 0.8344, 0.5779], ["C", "9d", 0.5, 0, 0.5], ["O", "9e", 0.5, 0, 0], ["N", "3b", 0, 0, 0.5]], "relaxed_in": "r²SCAN", "starting_structure": "a calculated one from the Alexandria database"}, "values": {"plasma_frequency_eV": 3.22, "rms_fermi_velocity_1e5_m_per_s": 2.96, "resistivity_times_mean_free_path_1e-16_ohm_m2": 15.2, "lowest_plasma_frequency_eV": 2.55, "highest_plasma_frequency_eV": 3.5, "resistivity_times_mean_free_path_along_best_axis_1e-16_ohm_m2": 13.0, "resistivity_times_mean_free_path_along_worst_axis_1e-16_ohm_m2": 22.8}, "ground_state": {"method": "r²SCAN", "program": "dft", "energy_above_hull_meV_per_atom": 25, "magnetic_order": "none"}, "notes_on_the_results": {"notes": ["The plasma frequency is 3.50 eV in the ab plane and 2.55 along c, with a root mean square of 3.22. On their own k-mesh, these sums have 0.48 states per eV and atom at the Fermi level.", "The resistivity times λ is 13.0 × 10⁻¹⁶ Ω m² in the ab plane and 22.8 along c, with a harmonic mean of 15.2."]}, "run_times": {"this_property": ["r²SCAN single point with band energies, 5 runs (15 atoms, 7×7×7 k-mesh): from 7 s (bands at 65 k-points) to 20 s (bands at 320 k-points) on 16 vCPUs (AMD EPYC), summing to 73 s.", "BoltzTraP2, band interpolation and Boltzmann transport, 3 runs (15 atoms, 6 bands): from 4 s (65 irreducible k-points) to 4 s (344 irreducible k-points) on 4 vCPUs (AMD EPYC), summing to 12 s.", "Together these used 20 vCPU-minutes."]}}